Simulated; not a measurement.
{"formula": "FeGe(OH)6", "space_group": "P-1", "property": "the elastic constants, and the bulk, shear and Young's moduli", "method": {"name": "small strains, starting from the crystal as relaxed in PBE+D3", "program": "our DFT code", "run_in": "PBE+D3", "as_run": ["Our DFT code strained the relaxed crystal, in PBE+D3."], "by_quantity": ["elastic constant C₁₁, elastic constant C₁₂, elastic constant C₁₃, elastic constant C₃₃, elastic constant C₄₄, elastic constant C₆₆: PBE+D3; in the model cell's axes, which needn't be the real crystal's"], "in_general": "The cell is strained slightly along each independent direction, its atoms are relaxed, and the elastic constants are read from the stresses, in the ground state's own method and magnetic order. The moduli are Hill's means for a dense polycrystal at 0 K. They say how a perfect crystal gives at first, and nothing of when it yields or breaks. Our DFT code, VASP or ABINIT gives the forces and stresses, and our own scripts fit the constants to them. Outside our DFT code they also relax the atoms, and they correct VASP's stress for its cutoff.", "caveats": ["The real crystal is in P4₂/n, with its H disordered. This is an ordered model of it."]}, "notes": ["Our DFT code strained the relaxed crystal, in PBE+D3."], "caution": "Some of these results are doubtful; see the notes after them.", "values": {"bulk_modulus_in_GPa": 85, "shear_modulus_in_GPa": 51, "Young's_modulus_in_GPa": 128}, "structure": {"cell": {"a": 7.444, "b": 7.53, "c": 7.55, "alpha": 90.15, "beta": 90.29, "gamma": 90.24}, "sites": [["Fe", "1a", 0, 0, 0], ["Fe", "1e", 0.5, 0.5, 0], ["Fe", "1f", 0.5, 0, 0.5], ["Fe", "1g", 0, 0.5, 0.5], ["Ge", "1b", 0, 0, 0.5], ["Ge", "1c", 0, 0.5, 0], ["Ge", "1d", 0.5, 0, 0], ["Ge", "1h", 0.5, 0.5, 0.5], ["O", "2i", 0.0601, 0.4254, 0.7657], ["O", "2i", 0.0745, 0.0767, 0.7321], ["O", "2i", 0.0871, 0.736, 0.9386], ["O", "2i", 0.0889, 0.7652, 0.5541], ["O", "2i", 0.2344, 0.0682, 0.4172], ["O", "2i", 0.2373, 0.4322, 0.0778], ["O", "2i", 0.2632, 0.0824, 0.0633], ["O", "2i", 0.2651, 0.4207, 0.4272], ["O", "2i", 0.411, 0.5549, 0.7343], ["O", "2i", 0.4146, 0.9417, 0.7637], ["O", "2i", 0.4277, 0.7671, 0.0744], ["O", "2i", 0.4362, 0.7354, 0.4286], ["H", "2i", 0.0673, 0.2919, 0.758], ["H", "2i", 0.0975, 0.7393, 0.8079], ["H", "2i", 0.2011, 0.0349, 0.7419], ["H", "2i", 0.2141, 0.7613, 0.5088], ["H", "2i", 0.2395, 0.0609, 0.2849], ["H", "2i", 0.2412, 0.4372, 0.2109], ["H", "2i", 0.2594, 0.2162, 0.0595], ["H", "2i", 0.2605, 0.2881, 0.4352], ["H", "2i", 0.2862, 0.5084, 0.7366], ["H", "2i", 0.2992, 0.7571, 0.0357], ["H", "2i", 0.402, 0.8107, 0.76], ["H", "2i", 0.4322, 0.7392, 0.2966]], "relaxed_in": "PBE+D3", "starting_structure": "one from the Crystallography Open Database (Ross et al., American Mineralogist, 1988), to which we added H by geometry"}, "notes_on_the_results": {"notes": ["Elastic constants in GPa (atoms relaxed under strains of about 1%, x along a and y in the plane of a and b): C₁₁ = 165, C₁₂ = 40.5, C₁₃ = 42.4, C₂₂ = 186, C₂₃ = 37.3, C₃₃ = 177, C₄₄ = 38.8, C₅₅ = 46.0, C₆₆ = 42.6, C₁₄ = −0.1, C₁₅ = −1.9, C₁₆ = −2.3, C₂₄ = 5.3, C₂₅ = 0.9, C₂₆ = 0.4, C₃₄ = −3.3, C₃₅ = 0.2, C₃₆ = 3.3, C₄₅ = 0.6, C₄₆ = 0.2, C₅₆ = −0.1.", "A polycrystal, by Hill's mean: bulk modulus 85.3 GPa, shear modulus 51.1 GPa, Young's modulus 128 GPa, Poisson's ratio 0.25.", "The constants are rough, as a strained cell's electrons converged only loosely."], "on_the_method": {"caveats": ["The constants are rough, as a strained cell's electrons converged only loosely.", "D3's coefficients change steeply with this crystal's size, which may have given it a false cell, energy, modulus or magnetic order."]}}, "run_times": {"this_calculation": ["Our DFT code, PBE+D3 relaxation in a fixed cell for the elastic constants, 13 runs (56 atoms, 6×6×6 k-mesh, spin-polarised): from 8.2 min (1 step) to 2.4 h (15 steps) on 16 vCPUs, summing to 8.2 h.", "Our DFT code, PBE+D3 relaxation in a fixed cell for the elastic constants, with its SCF unconverged, 2 runs (56 atoms, 6×6×6 k-mesh, spin-polarised): 14 min and 1.8 h (3 steps) on 16 vCPUs.", "Together these used 163 vCPU-hours."]}}